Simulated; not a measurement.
{"formula": "TiNbNi", "space_group": "Ima2", "property": "electric field gradients and quadrupole couplings", "method": {"name": "r²SCAN", "program": "our DFT code", "known_error": "In our tests on 74 crystals, 83 quadrupole couplings of various elements lay typically 10% from the measured ones, and within 25% four times in five, though small ones can be far off."}, "notes": ["The gradients are for atoms at rest. Vzz is the tensor's principal value of largest size. A coupling is the size of eQVzz/h, for the isotope's tabulated quadrupole moment Q (Stone, IAEA, INDC(NDS)-0833, 2021).", "The gradient at Ni is less sure than the known error says. In our repeats of gradients over 0.3 × 10²¹ V/m² that passed our other checks, our DFT code's and VASP's sizes differed by over a quarter at 17 of 48 sites of Ni and 12 of 44 of Ir, against 4% of all others."], "caution": "Some of these results are doubtful; see the notes after them.", "values": {"sites": {"Ti": {"Vzz_1e21_V_per_m2": 2.09, "asymmetry": 0.76, "isotope": "49Ti", "quadrupole_coupling_size_MHz": 12.5, "highest_NQR_line_MHz": 2.52}, "Nb": {"Vzz_1e21_V_per_m2": -5.52, "asymmetry": 0.84, "Vzz_axis": "at 36° to its shortest bond (to Ni)", "isotope": "93Nb", "quadrupole_coupling_size_MHz": 42.7, "highest_NQR_line_MHz": 6.69}, "Ni": {"Vzz_1e21_V_per_m2": 0.39, "asymmetry": 0.22, "isotope": "61Ni", "quadrupole_coupling_size_MHz": 1.51, "highest_NQR_line_MHz": 0.762}}}, "structure": {"cell": {"a": 4.856, "b": 6.092, "c": 6.106}, "sites": [["Ti", "4b", 0.25, 0.1598, 0], ["Nb", "4b", 0.25, 0.6557, 0.1836], ["Ni", "4a", 0, 0, 0.3377]], "relaxed_in": "r²SCAN", "starting_structure": "a calculated one from the Alexandria database"}, "ground_state": {"method": "r²SCAN", "program": "our DFT code", "energy_above_hull_meV_per_atom": 36, "magnetic_order": "none"}, "notes_on_the_results": {"notes": ["By Löwdin's projections, Nb's d orbitals hold 4.52 electrons, and dxy + dx²−y² − (dxz + dyz)/2 − dz² is +0.10, with z along the axis of Vzz. These counts move charge from anions to cations, so they compare only between sites with like neighbours, and to about 0.03 electron. A positive imbalance makes Vzz more positive, but uneven p orbitals, which aren't counted, often outweigh it.", "At Ti and Ni, a coarser mesh of k-points may change the gradient by up to a quarter, or by 0.04 × 10²¹ V/m² where it is small.", "Where the asymmetry is near 1, Vzz's sign and axis say little.", "The remaining notes are on the crystal's structure and ground state.", "Another structure of this formula, one from Alexandria in space group Fmmm, lies 14 meV per atom below the crystal."]}, "run_times": {"this_property": ["Our DFT code, r²SCAN single point with electric field gradients (6 atoms, 17×17×17 k-mesh): 27 s on 16 vCPUs (AMD EPYC).", "Our DFT code, r²SCAN single point with electric field gradients (6 atoms, 2,048 k-points): 50 s on 4 vCPUs (AMD EPYC).", "Our DFT code, r²SCAN single point (6 atoms, 10×10×10 k-mesh): 47 s on 4 vCPUs (AMD EPYC).", "Together these used 14 vCPU-minutes."]}}